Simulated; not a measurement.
{"material": "MgRuSn4", "space_group": "I4/mcm (140)", "method": "Plane-wave PAW DFT in our DFT code, on a perfect, fully ordered crystal, which may really be disordered, or stable only at another pressure or temperature. The main method, r²SCAN, relaxed it at 0 K within its space group, and searched its primitive cell for a lower electronic or magnetic state. Its Fermi surface is in r²SCAN, PBEsol, LAK (the meta-GGA of Lebeda, Aschebrock and Kümmel), HSE06 and r²SCAN with spin–orbit coupling, all from that structure and any moments, with no further search. Spin–orbit coupling is left out unless it's named. The interpolated bands were cut into sheets at a row of energies, for a thermal mean at 295 K, and Chambers's formula was summed over the electrons' semiclassical orbits on them, without magnetic breakdown. Except in any section on phonons, the scattering isn't calculated. Every state is assumed to have either the same mean free path λ or the same relaxation time, whose size then cancels from the weak-field Hall coefficient. In r²SCAN, PBEsol, LAK, HSE06 and r²SCAN with spin–orbit coupling the sheets are the program's coarser ones, since the run with the usual ones failed. The Hall tensors for assumed scattering in r²SCAN, PBEsol, LAK, HSE06 and r²SCAN with spin–orbit coupling, at 295 K, and any bands' parts of them, come instead from further runs, in which our own code summed the weak-field limit of Chambers's formula over the sheets' triangles, with no orbits. Those sheets were cut at the usual accuracy.", "definitions": "The Hall tensor R is that of E = (R B) × J, and is negative for electrons. Its mean is a third of its trace. The Hall density is 1/|eR|, from that mean, and counts the carriers only for a single round pocket. ρλ is the resistivity times an equal path, and its mean is that of the mean conductivity. The Hall mobility is the size of the mean R over the mean resistivity, so in an anisotropic metal it mixes directions. It's left out where the anisotropy is extreme, or puts it above the mobility for every choice of axes. The ballistic conductance is per area of the named plane. x lies along a, y in the plane of a and b, and z at right angles to both.", "tests": "Our tests, as shares of a Hall tensor's largest component (or of 0.5e-10 m³/C, if that is more), for assumed scattering: in the main method, finer meshes and sheets moved about 4,000 metals' tensors at 0 K by a median 0.3%, about one in 100 by over 10%, and the worst by 56%. Our own sum over the triangles stands in for the orbits where the usual sheets failed, where ρλ differs over tenfold between directions, or where the tensors at 0 and 295 K lie very far apart. In PBEsol, VASP with BoltzTraP2 repeated 131 cells of up to 8 atoms within a median 2.5% for equal paths and 5% for equal times, though a tenth were over about 20% off, and the worst 73%. The finer settings moved the mean transverse magnetoresistance at 100 T nm by a median 0.3% of itself and up to 20%, where it's over 0.001%. HSE06's k-mesh is twice as coarse as the others', and neither it nor the phonons' meshes were tested.", "lab_check": "Our Hall coefficients missed their lab check, which was fixed beforehand for equal paths. In 15 nonmagnetic compounds at room temperature, two of them silicides and none an aluminide, the main method's differed from the measured ones by a median 59%, with one sign wrong, and 5 of 14 elements' signs were wrong too. For equal times the compounds' differed by 57%, with no sign wrong. With the phonons' own scattering they differed by 39%, with no sign wrong, in the 14 that gave a value. Most of the measurements are of films or were read off figures, and three doubtful ones were left out. Other studies of three of our worst misses, which we looked for only afterwards, differ from those used by up to tenfold and lie nearer to ours, so these figures may overstate our errors up to twofold.", "doubts": ["Some of these results are doubtful; see the notes after them."], "with_the_phonons'_scattering": "Its phonons weren't calculated, so its stability is unchecked too.", "Hall_coefficient_at_295_K_for_assumed_scattering_1e-10_m3_C": {"r²SCAN": {"equal_mean_free_paths": {"field along a": -16.6, "field along c": -24.7, "mean": -19.3}, "equal_relaxation_times": {"field along a": 11.7, "field along c": 15.7, "mean": 13.1}}, "PBEsol": {"equal_mean_free_paths": {"field along a": -15.2, "field along c": -25.0, "mean": -18.4}, "equal_relaxation_times": {"field along a": 7.01, "field along c": 9.42, "mean": 7.82}}, "LAK": {"equal_mean_free_paths": {"field along a": -16.9, "field along c": -21.3, "mean": -18.4}, "equal_relaxation_times": {"field along a": 19.0, "field along c": 23.2, "mean": 20.4}}, "HSE06": {"equal_mean_free_paths": {"field along a": -16.4, "field along c": -20.0, "mean": -17.6}, "equal_relaxation_times": {"field along a": 14.4, "field along c": 22.2, "mean": 17.0}}, "r²SCAN with spin–orbit coupling": {"equal_mean_free_paths": {"field along a": -16.8, "field along c": -23.2, "mean": -18.9}, "equal_relaxation_times": {"field along a": 11.9, "field along c": 13.0, "mean": 12.3}}}, "its_mean_for_equal_paths": {"sign": "All 5 methods with a value have it negative, though they share that assumption.", "range_across_methods_1e-10_m3_C": 1.7, "as_percent_of_their_mean_size": 9.2, "equal_times_give_the_opposite_sign_in": ["r²SCAN", "PBEsol", "LAK", "HSE06", "r²SCAN with spin–orbit coupling"]}, "by_band_in_r²SCAN_for_equal_paths": {"about": "The bands near the Fermi level, upwards in energy, but for those with next to no part. Two that a screw axis sticks together on a face of the zone count as one.", "bands": [{"percent_of_the_conductivity": 43.5, "part_of_the_mean_Hall_coefficient_1e-10_m3_C": 15.9}, {"percent_of_the_conductivity": 55.9, "part_of_the_mean_Hall_coefficient_1e-10_m3_C": -34.1}, {"percent_of_the_conductivity": 0.5, "part_of_the_mean_Hall_coefficient_1e-10_m3_C": -0.819}, {"percent_of_the_conductivity": 0.1, "part_of_the_mean_Hall_coefficient_1e-10_m3_C": -0.16}]}, "magnetoresistance": {"about": "The rise of the resistivity in a field, in % and to no finer than 0.001, for equal paths. It depends only on the field times the path. A mean is over fields and currents along x, y and z. These values have no lab check.", "transverse_mean": {"r²SCAN": {"100 T nm": 5.0, "1000 T nm": 130.0}, "PBEsol": {"100 T nm": 5.2, "1000 T nm": 130.0}, "LAK": {"100 T nm": 4.7, "1000 T nm": 130.0}, "HSE06": {"100 T nm": 4.8, "1000 T nm": 130.0}, "r²SCAN with spin–orbit coupling": {"100 T nm": 4.5, "1000 T nm": 130.0}}, "longitudinal_mean": {"r²SCAN": {"100 T nm": 2.1, "1000 T nm": 23.0}, "PBEsol": {"100 T nm": 2.3, "1000 T nm": 27.0}, "LAK": {"100 T nm": 1.8, "1000 T nm": 20.0}, "HSE06": {"100 T nm": 1.8, "1000 T nm": 20.0}, "r²SCAN with spin–orbit coupling": {"100 T nm": 1.6, "1000 T nm": 21.0}}, "in_r²SCAN_at_100_T_nm": {"field along x": {"current along x": 2.6, "current along y": 6.3, "current along z": 5.1}, "field along y": {"current along x": 6.3, "current along y": 2.6, "current along z": 5.1}, "field along z": {"current along x": 3.6, "current along y": 3.6, "current along z": 1.0}}}, "Fermi_surface": {"r²SCAN": {"rho_lambda_1e-16_ohm_m2": {"along a": 74.7, "along c": 24.1, "mean": 44.0}, "mean_speed_1e5_m_s": 5.82, "ballistic_conductance_1e15_S_m2": {"(001)": 0.24, "(100)": 0.106, "(110)": 0.115, "(101)": 0.169, "(111)": 0.156}}, "PBEsol": {"rho_lambda_1e-16_ohm_m2": {"along a": 66.8, "along c": 23.3, "mean": 41.2}, "mean_speed_1e5_m_s": 5.27, "ballistic_conductance_1e15_S_m2": {"(001)": 0.251, "(100)": 0.118, "(110)": 0.128, "(101)": 0.18, "(111)": 0.168}}, "LAK": {"rho_lambda_1e-16_ohm_m2": {"along a": 84.3, "along c": 25.2, "mean": 47.3}, "mean_speed_1e5_m_s": 6.12, "ballistic_conductance_1e15_S_m2": {"(001)": 0.228, "(100)": 0.095, "(110)": 0.103, "(101)": 0.157, "(111)": 0.143}}, "HSE06": {"rho_lambda_1e-16_ohm_m2": {"along a": 79.6, "along c": 24.4, "mean": 45.3}, "mean_speed_1e5_m_s": 6.9, "ballistic_conductance_1e15_S_m2": {"(001)": 0.236, "(100)": 0.0999, "(110)": 0.108, "(101)": 0.164, "(111)": 0.15}}, "r²SCAN with spin–orbit coupling": {"rho_lambda_1e-16_ohm_m2": {"along a": 78.0, "along c": 24.8, "mean": 45.4}, "mean_speed_1e5_m_s": 5.66, "ballistic_conductance_1e15_S_m2": {"(001)": 0.233, "(100)": 0.101, "(110)": 0.11, "(101)": 0.163, "(111)": 0.15}}}, "at_0_K": {"Hall_coefficient_1e-10_m3_C": {"r²SCAN": {"equal_mean_free_paths": {"field along a": -32.1, "field along c": -33.3, "mean": -32.5}, "equal_relaxation_times": {"field along a": 5.51, "field along c": 20.6, "mean": 10.5}}, "PBEsol": {"equal_mean_free_paths": {"field along a": -31.5, "field along c": -37.5, "mean": -33.5}, "equal_relaxation_times": {"field along a": -1.55, "field along c": 12.3, "mean": 3.08}}, "LAK": {"equal_mean_free_paths": {"field along a": -30.1, "field along c": -26.0, "mean": -28.7}, "equal_relaxation_times": {"field along a": 14.2, "field along c": 33.3, "mean": 20.6}}, "HSE06": {"equal_mean_free_paths": {"field along a": -28.1, "field along c": -25.3, "mean": -27.2}, "equal_relaxation_times": {"field along a": 10.6, "field along c": 29.7, "mean": 16.9}}, "r²SCAN with spin–orbit coupling": {"equal_mean_free_paths": {"field along a": -29.8, "field along c": -34.3, "mean": -31.3}, "equal_relaxation_times": {"field along a": 4.27, "field along c": 14.4, "mean": 7.65}}}, "largest_change_of_a_component_with_finer_meshes_and_sheets_in_r²SCAN": {"equal_mean_free_paths": {"1e-10_m3_C": 0.062, "percent_of_the_largest_component": 0.2}, "equal_relaxation_times": {"1e-10_m3_C": 0.04, "percent_of_the_largest_component": 0.2}}}, "copper_calculated_likewise": {"Hall_coefficient_at_295_K_1e-10_m3_C": {"with_the_phonons'_scattering": {"r²SCAN": -0.399, "PBEsol": -0.389, "RPBE": -0.477}, "equal_mean_free_paths": {"r²SCAN": -0.357, "PBEsol": -0.358, "LAK": -0.35, "HSE06": -0.375}, "equal_relaxation_times": {"r²SCAN": -0.452, "PBEsol": -0.453, "LAK": -0.444, "HSE06": -0.472}}, "transverse_magnetoresistance_at_100_T_nm_percent": {"r²SCAN": 0.027, "PBEsol": 0.027, "LAK": 0.027, "HSE06": 0.028}}, "structure_in_r²SCAN": {"conventional_cell": {"lengths_A": [6.7824, 6.7824, 11.2972], "angles_deg": [90.0, 90.0, 90.0]}, "primitive_vectors_A": [[-3.3912, 3.3912, 5.6486], [3.3912, -3.3912, 5.6486], [3.3912, 3.3912, -5.6486]], "fractional_sites": [["Mg", 0.0, 0.0, 0.0], ["Mg", 0.5, 0.5, 0.0], ["Ru", 0.25, 0.25, 0.0], ["Ru", 0.75, 0.75, 0.0], ["Sn", 0.7945, 0.2945, 0.8094], ["Sn", 0.4851, 0.9851, 0.1906], ["Sn", 0.2945, 0.4851, 0.5], ["Sn", 0.9851, 0.7945, 0.5], ["Sn", 0.0149, 0.2055, 0.5], ["Sn", 0.7055, 0.5149, 0.5], ["Sn", 0.5149, 0.0149, 0.8094], ["Sn", 0.2055, 0.7055, 0.1906]]}, "notes_on_the_results": {"doubts": ["The mean Hall coefficient's sign depends on the scattering: r²SCAN's for equal paths is the opposite of that for equal times, and so may be wrong.", "In r²SCAN its ρλ differs 3.1-fold between directions, so a polycrystal's Hall coefficient can lie far from this mean."]}, "run_times": ["r²SCAN relaxation of the crystal, with a search for lower electronic states, in our DFT code (12 atoms): 395 s on 32 vCPUs (Intel Xeon).", "r²SCAN Fermi sheets at 295 K, with their orbits in a magnetic field, in our DFT code, in which at least one calculation stopped for want of memory: 62 s on 16 vCPUs (AMD EPYC).", "r²SCAN Fermi sheets at 295 K, with their orbits in a magnetic field, in our DFT code (12 atoms): 101 s on 16 vCPUs (Intel Xeon).", "r²SCAN Fermi sheets at 0 K, with their orbits in a magnetic field, in our DFT code, 2 runs (12 atoms): 57 to 220 s each on 16 vCPUs (Intel Xeon).", "PBEsol Fermi sheets at 295 K, with their orbits in a magnetic field, in our DFT code, in which at least one calculation stopped for want of memory: 90 s on 16 vCPUs (Intel Xeon).", "PBEsol Fermi sheets at 295 K, with their orbits in a magnetic field, in our DFT code (12 atoms): 65 s on 16 vCPUs (AMD EPYC).", "PBEsol Fermi sheets at 0 K, with their orbits in a magnetic field, in our DFT code (12 atoms): 159 s on 16 vCPUs (Intel Xeon).", "LAK Fermi sheets at 295 K, with their orbits in a magnetic field, in our DFT code, in which at least one calculation stopped for want of memory: 154 s on 16 vCPUs (Intel Xeon).", "LAK Fermi sheets at 295 K, with their orbits in a magnetic field, in our DFT code (12 atoms): 61 s on 16 vCPUs (AMD EPYC).", "LAK Fermi sheets at 0 K, with their orbits in a magnetic field, in our DFT code (12 atoms): 99 s on 16 vCPUs (Intel Xeon).", "HSE06 Fermi sheets at 295 K, with their orbits in a magnetic field, in our DFT code, in which at least one calculation stopped for want of memory: 184 s on 16 vCPUs (Intel Xeon).", "HSE06 Fermi sheets at 295 K, with their orbits in a magnetic field, in our DFT code (12 atoms): 104 s on 16 vCPUs (AMD EPYC).", "HSE06 Fermi sheets at 0 K, with their orbits in a magnetic field, in our DFT code (12 atoms): 210 s on 16 vCPUs (Intel Xeon).", "r²SCAN with spin–orbit coupling Fermi sheets at 295 K, with their orbits in a magnetic field, in our DFT code, in which at least one calculation stopped for want of memory: 344 s on 16 vCPUs (Intel Xeon).", "r²SCAN with spin–orbit coupling Fermi sheets at 295 K, with their orbits in a magnetic field, in our DFT code (12 atoms): 185 s on 16 vCPUs (Intel Xeon).", "r²SCAN with spin–orbit coupling Fermi sheets at 0 K, with their orbits in a magnetic field, in our DFT code (12 atoms): 132 s on 16 vCPUs (AMD EPYC).", "r²SCAN Fermi sheets at 295 K, for the sum over their triangles, in our DFT code (12 atoms): 611 s on 16 vCPUs (AMD EPYC).", "PBEsol Fermi sheets at 295 K, for the sum over their triangles, in our DFT code (12 atoms): 305 s on 16 vCPUs (AMD EPYC).", "LAK Fermi sheets at 295 K, for the sum over their triangles, in our DFT code (12 atoms): 801 s on 16 vCPUs (Intel Xeon).", "HSE06 Fermi sheets at 295 K, for the sum over their triangles, in our DFT code (12 atoms): 985 s on 16 vCPUs (AMD EPYC).", "r²SCAN with spin–orbit coupling Fermi sheets at 295 K, for the sum over their triangles, in our DFT code (12 atoms): 2,411 s on 16 vCPUs (Intel Xeon)."]}